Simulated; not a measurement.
{"formula": "Hf6GeAs3P2", "space_group": "C2/m", "property": "Bader charges", "method": {"name": "r²SCAN, with Bader's analysis of the density", "program": "our DFT code", "known_error": "In our tests on over 100 crystals, our DFT code's and VASP's mean charges of an element differed by 0.01 e in the median, and by about 0.3 e at most, in perchlorates, where our DFT code's match a calculation with all the electrons."}, "notes": ["A Bader charge is not an oxidation state: in a salt it's usually smaller, and in an alloy it also counts how the atoms share the space.", "Our own script averages the atoms' charges, and gives any maximum of the density on a bond between two like atoms of a non-metal or metalloid to those atoms.", "Electrons between the atoms, as in an electride, count as an atom's unless the density has a maximum there.", "The values leave out spin–orbit coupling."], "structure": {"cell": {"a": 16.524, "b": 3.767, "c": 7.577, "beta": 103.75}, "sites": [["Hf", "4i", 0.1683, 0, 0.1014], ["Hf", "4i", 0.1735, 0, 0.5697], ["Hf", "4i", 0.4932, 0, 0.7492], ["Ge", "2a", 0, 0, 0], ["As", "2c", 0, 0, 0.5], ["As", "4i", 0.336, 0, 0.1679], ["P", "4i", 0.3331, 0, 0.6665]], "relaxed_in": "r²SCAN", "starting_structure": "a calculated one from the Alexandria database"}, "values": {"mean_charges_e": {"Hf": 1.73, "Ge": -1.69, "As": -1.6, "P": -1.95}, "mean_basin_volumes_Å3": {"Hf": 13.9, "Ge": 24.2, "As": 25.4, "P": 22.7}}, "ground_state": {"method": "r²SCAN", "program": "our DFT code", "energy_above_hull_meV_per_atom": 80, "magnetic_order": "none"}, "run_times": {"this_property": ["Our DFT code, r²SCAN single point with Bader charges (12 atoms, 450 k-points): 50 s on 16 vCPUs (Intel Xeon)."]}}